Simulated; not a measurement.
{"material": "amorphous Sb₁₉Ge₁₂Se₆₉", "family": "infrared chalcogenide glasses", "design": {"base": "Se", "second": "Sb", "second_percent": 19, "third": "Ge", "third_percent": 12, "fourth": null, "fourth_percent": 0}, "nominal_atomic_percent": {"Ge": 12.0, "Sb": 19.0, "Se": 69.0}, "method": "A learned potential (a NEP) cooled 6 melts of about 100 atoms (starting temperature 1200 K) at 0.7 K/ps, under 0.3 GPa, and another, PET-MAD, annealed them. r²SCAN+rVV10 then relaxed each glass's atoms and volume at 0 K. The melts were cooled under a load, which was chosen to bring six trial glasses near their measured densities. So fast a quench leaves more disorder than a real glass has, and the composition may really crystallise or unmix. The cells were relaxed in r²SCAN+rVV10 at one k-point, without spin, first by VASP and then more tightly by our DFT code, which moved a cell's atoms by up to 0.95 Å. The density, the neighbours, the spectrum and HSE06's levels are our DFT code's, of the cells as it left them. The moduli, the formation energy and any dielectric constant are VASP's, of the cells as VASP had left them. A cell counts as relaxed if no force is over 0.15 eV/Å. A learned potential proposes how the ions follow a strain or a field, and directions in which it slides are pinned. That can leave one cell's modulus a fifth too high. The moduli are Voigt's averages, an upper bound. Neighbours are counted within 0.4 Å of the sum of their covalent radii but not across four-membered rings, and their means are over the atoms. The mean bond length averages each kind of bond's median. The formation energy is from the elements' crystals and molecules, whose runs had their own cutoff and k-meshes, with no correction. The electrons' responses are plain r²SCAN's. The spectrum is our DFT code's, of independent electrons on a 2×2×2 mesh, with the empty bands raised by HSE06's shift. Tauc's line is fitted where α is 100,000 to 400,000 per cm. The index is at 1550 nm, from that spectrum alone. The index leaves out the defects' absorption, below the Tauc gap or under 0.25 eV in r²SCAN. From that cut up to the foot of the range of Tauc's fit, or to 0.2 eV above the cut if that is higher, ε₂ is capped by a curve of Tauc's form, (1 − cut/E)², which is scaled to meet the spectrum there, so that ε₂ falls to zero with no step. That shape is a choice. The index's standard error holds the cut and the cap still. A nearly gapless cell's index can be a fifth from the others'. In plain r²SCAN the mean gap of the cells is 0.49 eV at Γ, but 0.37 eV on the spectrum's mesh, so a gap at Γ can overstate a cell's band gap.", "check_against_measurements": {"summary": "Against measurements on chalcogenide films and glasses, this method's mean error, and its root-mean-square error in a change, were: density 3% low and 4% (32 cases, and 1 with no value); Young's modulus 14% low and 20% (32 cases); index 7% high and 11% (18 cases); dielectric constant κ 4% high and 24% (8 cases, and 2 with no value); Tauc gap 22% low and 29% (27 cases). Over amorphous materials of all sorts, they were 1% high and 2% for 50 bond lengths, and 1% high and 13% for 53 coordination numbers. Between like materials the Tauc gap did no better than predicting no change. There were too few cases to judge dielectric constant κ. No formation energy or thermal conductivity was compared. The check didn't have the cap on the spectrum, or our DFT code's relaxation, spectra and levels, so the errors with those are untested.", "properties": {"density": {"bar": "met", "least_change_taken_as_resolved": "10%"}, "Young's modulus": {"bar": "missed, with an error in a change of 20%, against a bar of 13% and 44% for predicting no change", "least_change_taken_as_resolved": "22%"}, "refractive index": {"bar": "missed, with an error in a change of 11%, against a bar of 3.5% and 22% for predicting no change", "least_change_taken_as_resolved": "13%"}, "mean bond length": {"bar": "missed, with an error in a change of 2.7% among films, against a bar of 2% and 22% for predicting no change", "least_change_taken_as_resolved": "4%"}, "mean coordination number": {"bar": "missed, with an error in a change of 13% (15% among films), against a bar of 10% and 69% for predicting no change", "least_change_taken_as_resolved": "17%"}}, "failed": {"Tauc gap, between like materials": "an error in a change of 29%, against a bar of 9% and 24% for predicting no change"}}, "density_g_per_cm3": {"mean": 4.736, "standard_error": 0.014, "cells": 6}, "youngs_modulus_gpa": null, "refractive_index": {"mean": 2.849, "standard_error": 0.013, "cells": 6}, "static_dielectric_constant": {"mean": 14.841, "standard_error": 0.105, "cells": 2}, "tauc_gap_ev": {"mean": 1.509, "standard_error": 0.031, "cells": 6}, "mean_coordination": {"mean": 2.49, "standard_error": 0.012, "cells": 6}, "mean_bond_length_angstrom": {"mean": 2.5, "standard_error": 0.003, "cells": 6}, "formation_energy_ev_per_atom": {"mean": -0.15, "standard_error": 0.004, "cells": 6}, "reuss_lower_bound_on_youngs_modulus_gpa": null, "neighbours": {"Ge": {"Se": {"number": 4.0, "median_distance_angstrom": 2.376}}, "Sb": {"Se": {"number": 3.211, "median_distance_angstrom": 2.632}}, "Se": {"Ge": {"number": 0.696, "median_distance_angstrom": 2.376}, "Sb": {"number": 0.884, "median_distance_angstrom": 2.632}, "Se": {"number": 0.449, "median_distance_angstrom": 2.365}}}, "spectrum": {"note": "Near and below the gap it includes the defect states that so fast a quench leaves. There one cell's transition can dominate, and so coarse a mesh can exaggerate it. Points that those lowest transitions dominate are left out.", "photon_energy_ev": [1.0, 1.5, 2.0, 2.5, 3.0, 3.5, 4.0, 4.5], "epsilon_2": [0.898, 1.064, 2.146, 5.167, 7.907, 9.504, 10.078, 9.487]}, "each_cells_hse06_gap_between_levels_at_gamma_ev": [1.05, 1.267, 0.413, 0.407, 1.035, 0.425], "hse06_shift_of_the_spectrum_ev": 0.444, "each_cells_refractive_index": [2.823, 2.839, 2.872, 2.871, 2.807, 2.884], "notes_on_the_results": {"why_null": "Values of youngs_modulus_gpa and reuss_lower_bound_on_youngs_modulus_gpa that aren't known to be sound are left out.", "remarks": ["Cell 3 gave no response to a field. As VASP had left it, its gap in r²SCAN is under 0.25 eV, which is too narrow for a finite field.", "Cell 4 gave no response to a field. As VASP had left it, its gap in r²SCAN is under 0.25 eV, which is too narrow for a finite field.", "HSE06's highest filled and lowest empty levels at Γ may be a defect's.", "HSE06's shift is how much further apart it puts the six levels on each side of the gap, on average, than r²SCAN does.", "Tauc's line is fitted to the cells' mean r²SCAN spectrum of independent electrons, raised by HSE06's shift, where α is 100,000 to 400,000 cm⁻¹.", "The cells that have a spectrum have a mean density of 4.736 g/cm³.", "The index depends on the place and the shape of its cut. With a linear ramp from 0.2 eV below the cut to 0.2 eV above it, in place of the cap, it would be 2.880."]}, "run_times": ["melt and quench on a learned NEP in LAMMPS, and an anneal on PET-MAD-S 1.6, 6 runs (97 to 103 atoms): 630 to 675 s each on 4 vCPUs (Intel Xeon).", "r²SCAN+rVV10 relaxation in our DFT code, 6 runs (97 to 103 atoms): 87 to 254 s each on 8 vCPUs (AMD EPYC).", "r²SCAN optical spectrum and HSE06 levels in our DFT code, 6 runs (97 to 103 atoms): 126 to 177 s each on 16 vCPUs (AMD EPYC)."]}